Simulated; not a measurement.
{"formula": "YCuZnAl", "space_group": "F-43m", "property": "optical response and colour of a metal", "method": {"name": "r²SCAN", "program": "dft", "known_error": "In our tests on 21 metals, its reflectance near 633 nm missed the measured one by 4 percentage points in the median, but by 19 to 28 in copper, TiN and AuAl₂, and in an earlier test by 38 in VN."}, "notes": ["The spectrum is that of independent particles, without local fields or spin–orbit coupling. The free electrons' damping isn't calculated, but taken as 0.1 eV. The transitions between bands are smeared by 0.1 eV, and their lifetimes, which would smooth peaks and dips, are left out.", "A reflectance is a flat surface's at normal incidence, and the colour is that of its mirror reflection in daylight. They and ε are means over polarisations. The film is free-standing and has that mean ε, and the sunlight is AM1.5G. The sphere is far smaller than the wavelength, and a value for a range is a mean over photon energy.", "r²SCAN puts the filled d bands of Cu too high, so any transitions from them begin too low, in a true metal by some tenths of an eV.", "The lowest plasmon is taken as the first energy at which ε₁ rises through zero with an ε₂ under 2, or under 5 if that zero is sharp. The strongest peak of energy loss can lie far higher. Over 8 eV ε₁ often grazes zero, so the plasmon can be many eV wide, and another zero could have counted. Its energy hasn't been tested against measurement."], "values": {"unscreened_plasma_energy_of_free_electrons_eV": 5.95, "lowest_plasmon_eV": 14.28, "interband_onset_eV": 0.5, "reflectance_percent": {"450 nm": 53, "550 nm": 61, "633 nm": 56, "650 nm": 53}, "permittivity_at_633_nm": {"ε1": 11, "ε2": 29}, "interband_ε2": {"0.5 eV": 0.96, "0.75 eV": 4.0, "1 eV": 6.0, "1.25 eV": 9.1, "1.5 eV": 16, "2 eV": 30, "3 eV": 16, "5 eV": 8.2}, "colour_CIELAB": {"L*": 81, "a*": -2, "b*": 5, "C*": 6}, "sunlight_absorbed_by_an_opaque_piece_percent": 43, "daylight_through_a_10_nm_film_percent": 17, "absorption_of_a_small_sphere_in_water_um2_per_um3": {"400 to 700 nm": 13, "700 to 1350 nm": 7.5}, "mean_interband_ε2_from_800_to_2500_nm": 7.2}, "structure": {"cell": {"a": 6.501}, "sites": [["Y", "4a", 0, 0, 0], ["Cu", "4c", 0.25, 0.25, 0.25], ["Zn", "4d", 0.75, 0.75, 0.75], ["Al", "4b", 0.5, 0.5, 0.5]], "relaxed_in": "r²SCAN", "starting_structure": "a calculated one from the Open Quantum Materials Database"}, "ground_state": {"method": "r²SCAN", "program": "dft", "energy_above_hull_meV_per_atom": 98, "magnetic_order": "none"}, "notes_on_the_results": {"notes": ["The mean ε₁ first rises through zero at 1.18 eV, but with an ε₂ of 9.9 that is too damped to count as a plasmon. The lowest zero that is sharp, or has little loss, is the plasmon at 14.28 eV.", "Up to 8 eV, the mean ε₂ of the transitions between bands has a local peak of 31 at 2.1 eV. It first reaches 1 at 0.50 eV. A clear window, in which it stays under 1 just above the plasmon, is looked for only where the plasmon lies under 5 eV.", "Between 0.5 and 5 eV, a small sphere of it in water absorbs with its most prominent peak at 1.12 eV, where its cross-section for each volume is 13 μm² per μm³ and ε is −3.1 + 9.5i. By 5 eV that cross-section has risen further, to 65. The sphere's plasmon needs ε₁ near −3.5 and a small ε₂."]}, "run_times": {"this_property": ["r²SCAN single point with independent-particle optics (4 atoms, 1,024 k-points, 50 bands, k·p interpolation between the k-points): 15 s on 4 vCPUs (AMD EPYC)."]}}